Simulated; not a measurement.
{"formula": "Mg3TiTa3N8", "space_group": "R-3m", "property": "Bader charges", "method": {"name": "r²SCAN, with Bader's analysis of the density", "program": "our DFT code", "known_error": "In our tests on over 100 crystals, our DFT code's and VASP's mean charges of an element differed by 0.01 e in the median, and by about 0.3 e at most, in perchlorates, where our DFT code's match a calculation with all the electrons."}, "notes": ["Sites are numbered by element in the order of the structure's list, and are given only where an element's atoms differ by 0.05 e or more.", "A Bader charge is not an oxidation state: in a salt it's usually smaller, and in an alloy it also counts how the atoms share the space.", "Our own script averages the atoms' charges, and gives any maximum of the density on a bond between two like atoms of a non-metal or metalloid to those atoms.", "Electrons between the atoms, as in an electride, count as an atom's unless the density has a maximum there.", "The values leave out spin–orbit coupling."], "values": {"mean_charges_e": {"Mg": 1.73, "Ti": 2.04, "Ta": 2.5, "N": -1.84}, "charges_of_unlike_sites_e": {"N1": -1.98, "N2": -1.79}, "mean_basin_volumes_Å3": {"Mg": 4.8, "Ti": 7.0, "Ta": 9.8, "N": 14.1}}, "structure": {"cell": {"a": 6.097, "c": 15.228}, "sites": [["Mg", "9d", 0.5, 0, 0.5], ["Ti", "3a", 0, 0, 0], ["Ta", "9e", 0.5, 0, 0], ["N", "6c", 0, 0, 0.2526], ["N", "18h", 0.1639, 0.8361, 0.0739]], "relaxed_in": "r²SCAN", "starting_structure": "a calculated one from the Alexandria database"}, "ground_state": {"method": "r²SCAN", "program": "our DFT code", "energy_above_hull_meV_per_atom": 90, "magnetic_order": "none"}, "notes_on_the_results": {"notes": ["The remaining notes are on the crystal's structure and ground state.", "The ground state's Fermi level lies about 1.0 eV above a gap of about 0.5 eV, with 1 electron between them for every 15 atoms."]}, "run_times": {"this_property": ["Our DFT code, r²SCAN single point with Bader charges (15 atoms, 8×8×8 k-mesh): 34 s on 4 vCPUs (Intel Xeon)."]}}